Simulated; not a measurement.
{"formula": "TiPd5Ge", "space_group": "P4/mmm", "property": "phonon-limited electrical resistivity", "method": {"name": "Harmonic phonons and their coupling to the electrons by linear response in r²SCAN, without spin–orbit coupling, and then the Boltzmann equation, whose result our own script scales to the converged plasma energy", "program": "dft", "known_error": "In our tests it gave 0.35 to 1.6 times the measured resistivities of 37 compounds, and typically 0.85 times."}, "notes": ["The mesh of phonons stands for a supercell 12 Å wide. The electrons' smearing of 0.4 eV, with which the phonons were calculated, can hide a weak charge-density wave. For the sums over the Fermi surface, the phonons and their coupling were interpolated onto a much denser mesh.", "The resistivity that is given without an axis is the inverse of the conductivity's mean over directions, the mean free path is a mean too, and the plasma energy a root mean square.", "The mean free path isn't scaled to the converged plasma energy, and its convergence with the mesh for the Fermi surface wasn't checked. With an eighth of the points on the mesh for the Fermi surface, the resistivity comes out within 1%, and the wire's differs by under 1%. The full mesh's density of states is within 3% of the converged one. The phonons' own mesh wasn't refined. At q = (0.5, 0, 0), q = (0.5, 0, 0.5), q = (0.5, 0.5, 0) and q = (0.5, 0.5, 0.5) in the reciprocal axes of the cell that is given, where a distortion would double the primitive cell, the phonons are merely interpolated, so an instability there could be missed.", "In our tests on 20 superconductors, λ in r²SCAN was typically 1.5 times the value inferred from experiment."], "structure": {"cell": {"a": 3.955, "c": 6.892}, "sites": [["Ti", "1a", 0, 0, 0], ["Pd", "1c", 0.5, 0.5, 0], ["Pd", "4i", 0, 0.5, 0.2764], ["Ge", "1d", 0.5, 0.5, 0.5]], "relaxed_in": "r²SCAN", "starting_structure": "a calculated one, made by putting other elements into a structure from the Materials Project or the Crystallography Open Database and relaxing it with the learned potential PET-OMat"}, "values": {"resistivity_300K_microohm_cm": 24, "resistivity_by_axis_300K_microohm_cm": {"a": 24, "c": 24}, "resistivity_rise_300K_percent_per_K": 0.36, "resistivity_77K_microohm_cm": 3.6, "resistivity_of_8nm_wire_along_best_of_three_axes_300K_microohm_cm": 61, "current_weighted_mean_free_path_300K_nm": 18, "drude_lifetime_300K_fs": 29, "electronic_thermal_conductivity_by_wiedemann_franz_300K_W_per_m_K": 31, "plasma_energy_eV": 2.7, "plasma_energy_by_axis_eV": {"a": 2.7, "c": 2.6}, "root_mean_square_fermi_speed_1e6_m_per_s": 0.37, "states_of_both_spins_at_fermi_level_per_eV_per_atom": 0.31, "electron_phonon_coupling_lambda": 0.13, "transport_electron_phonon_coupling": 0.16, "phonon_energy_below_which_half_of_the_transport_coupling_lies_meV": 18, "phonon_energy_below_which_half_of_the_resistivity_at_77K_lies_meV": 15}, "ground_state": {"method": "r²SCAN", "program": "dft", "energy_above_hull_meV_per_atom": 0, "magnetic_order": "none"}, "notes_on_the_results": {"notes": ["In μΩ cm, the resistivity is 1207 times the transport coupling, λ_tr, over the square of the plasma energy in eV, times 0.96 for how fully 300 K excites the phonons, and times 0.89 for the rest: the current favours the states that scatter least, and the bands change within kT of the Fermi level. The rise with temperature and the value at 77 K are by Ziman's formula, which at 77 K lay 10 to 80% above the full Boltzmann equation in our tests.", "The wire is a square one along a, the best of three directions at right angles, whose walls scatter every electron diffusely. Wires in other directions may differ: in our two tests on cubic metals, they gave up to 7% more in NiAl, and about twice as much in ReO₃."]}, "run_times": {"this_property": ["r²SCAN single point, 2 runs (7 atoms): 7 s (96 k-points) and 9 s (810 k-points) on 4 vCPUs (Intel Xeon).", "r²SCAN relaxation (7 atoms, 384 k-points, 2 steps): 11 s on 4 vCPUs (Intel Xeon).", "r²SCAN DFPT electron–phonon coupling with its ground state, Boltzmann resistivity and Eliashberg equations (7 atoms, 486 k-points, 18-point q-mesh, 9,216-point fine k- and q-mesh): 7.3 min on 60 vCPUs (Intel Xeon).", "Together these used 7.4 vCPU-hours."]}}